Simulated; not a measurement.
{"formula": "Rb3AlH6", "space_group": "Fm-3m", "property": "electric field gradients and quadrupole couplings", "method": {"name": "r²SCAN", "program": "dft", "known_error": "In our tests on 74 crystals, 83 quadrupole couplings of various elements lay typically 10% from the measured ones, and within 25% four times in five, though small ones can be far off."}, "notes": ["The gradients are for atoms at rest. Vzz is the tensor's principal value of largest size. A coupling is the size of eQVzz/h, for the isotope's tabulated quadrupole moment Q (Stone, IAEA, INDC(NDS)-0833, 2021). A site's number counts its element's sites in the structure's order.", "Our tests had no ²H.", "The remaining notes are on the crystal's structure and ground state.", "The gap in r²SCAN is typically 20 to 30% too narrow, by our tests."], "caution": "The crystal's structure or ground state is in some doubt; see the notes after the results.", "values": {"sites": {"Rb1": {"Vzz_1e21_V_per_m2": 0.0}, "Rb2": {"Vzz_1e21_V_per_m2": 0.0}, "Al": {"Vzz_1e21_V_per_m2": 0.0}, "H": {"Vzz_1e21_V_per_m2": 0.65, "asymmetry": 0.0, "Vzz_axis": "along ⟨100⟩ (towards a neighbouring Al)", "isotope": "2H", "quadrupole_coupling_size_MHz": 0.045, "highest_NQR_line_MHz": 0.034}}}, "structure": {"cell": {"a": 8.805}, "sites": [["Rb", "4a", 0, 0, 0], ["Rb", "8c", 0.25, 0.25, 0.25], ["Al", "4b", 0.5, 0.5, 0.5], ["H", "24e", 0.2995, 0, 0]], "relaxed_in": "r²SCAN", "starting_structure": "a calculated one from the Alexandria database"}, "ground_state": {"method": "r²SCAN", "program": "dft", "energy_above_hull_meV_per_atom": 10, "magnetic_order": "none"}, "notes_on_the_results": {"notes": ["Among the atoms of H, Vzz lies along 3 different directions.", "The remaining notes are on the crystal's structure and ground state.", "Learned potentials relaxed some other structures of this formula and put them higher, and DFT didn't calculate them, so one may still be lower."]}, "run_times": {"this_property": ["r²SCAN single point with electric field gradients (10 atoms, 6×6×6 k-mesh): 6 s on 4 vCPUs (Intel Xeon)."]}}